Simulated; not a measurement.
{"material": "amorphous SiO₂/largely crystalline HfO₂ with an oxide layer of Li, at 10.9×10¹⁴ cations/cm²", "family": "thinner and thicker dipole layers between amorphous silica and largely crystalline hafnia", "design": {"dopant": "Li", "codopant": null, "share": 50, "cations": 12}, "added_cations_1e14_per_cm2": {"Li": 10.88}, "method": "Learned potentials made this structure. NEP89 quenched the two films, and PET-MAD relaxed them, and then, with every mass set to 25 u, melted the middle of the stack at 5000 K, held it at 3200 K for 4.5 ps, cooled it to 1400 K in 9 ps and then to 100 K, and relaxed it. r²SCAN at 500 eV (PAW, Γ point, dipole correction) then relaxed it for up to 12 steps, towards 0.12 eV/Å. Atoms tagged 0 stayed where the potentials put them, and those tagged 2 moved as one body. The undoped stacks' and crystalline oxides' values were calculated beforehand in the DFT code, with the same PAW files. A threshold shift is the vacuum step of a blank, which is the same stack with a layer of HfO₂, less this stack's. The blank's layer has as many cations as this one. What HSE06 adds to the blank is taken from a blank with eight. No cell was tested for whether bonds still join the silica to the hafnia.", "check_against_measurements": "At this dose the method failed its check. With La, Al and Y, mean shifts from the blank were 0.37 V off, where predicting no shift gives 0.29, though the three came out in the measured order. From the stack with no layer, which wasn't the check's zero, they were 0.20 V off. The measured values were interpolated or scaled from other doses, and the other elements and quantities are unchecked at this one. No measured shift was compared for Li.", "limits": "There is no silicon channel, gate metal or fixed charge, and the layer was put at the interface by hand. The potentials have no explicit long-range electrostatics. PET-MAD's energies favour large dipoles more than r²SCAN's do, so it probably exaggerates differences between layers. The slab's free faces can set its gap. The melt's height is fixed by an assumed volume for each oxide, which the added thickness mostly repeats.", "note": "This is one small glass. Its step scatters from glass to glass by 0.6 to 1.2 V, depending on the layer, so only the mean of many is a prediction. A state's shares are as the DFT code divides it among the atoms, and another division would give other shares.", "zero_of_the_shifts": "The blank only adds HfO₂ to HfO₂, which should shift nothing, yet its vacuum step lies 0.41 ± 0.05 V from that of the stack with no layer, for an unknown cause. So the zero of these shifts is unsure by about that much, and those from the blank were mostly more negative than the measured ones.", "threshold_shift_of_all_cells_V": {"mean": -1.073, "standard_error": 0.085, "cells": 125, "mean_from_the_stack_with_no_layer": -0.671}, "r2SCAN": {"vacuum_step_hafnia_less_silica_eV": -0.378, "slab_gap_eV": 4.138, "highest_filled_state_shares": {"O": 0.95, "Si": 0.0, "Hf": 0.05, "Li": 0.0}, "lowest_empty_state_shares": {"O": 0.64, "Si": 0.27, "Hf": 0.01, "Li": 0.08}, "threshold_shift_V": -1.513, "largest_force_left_eV_per_angstrom": 0.094, "dopants": {"Li": {"effective_coordination_number": 2.77, "oxygen_bond_angstrom": 1.941, "share_of_its_oxygens_on_Si": 0.39, "share_of_its_oxygens_on_Hf": 0.78}}, "Si_O_Si_bridges": 43, "oxygens_on_one_Si": 10, "O_O_bonds": 0}, "structure_from_the_learned_potentials": {"cell_angstrom": [10.5, 10.5, 28.0], "elements": "O Si O O O O O O Si Si O O O Si O O O Si O O Si O O O Si Si O Si Si Si Si O O O O O O Si Si O Si O Si O O O O O Si Si O O O Si O O O Si O O Si O Si O O Si Si O O O O O Hf O O O Hf O O O O O O O O O Hf O Hf O O O O O O O Hf O O O O O Hf O Hf O O O Hf O Hf Hf Hf O O O Hf O Hf Hf O O O Hf Hf O Hf O Hf O O Hf O O O Hf O Hf Hf Hf O Hf O O O Li Li Li O Li Li Li Li O Li O Li O Li Li Li O", "tags": "110000110001111101010001101100011000100010010101110001001001010101101000212111222211222212122122111221111212222212121111211221222122111112122111111111111111111111", "positions_angstrom": [[0.44, 3.572, 12.563], [0.745, 1.424, 9.399], [7.84, 9.416, 5.701], [8.157, 5.403, 7.49], [1.144, 0.239, 5.947], [3.814, 4.537, 5.688], [4.657, 9.721, 10.057], [6.523, 1.014, 9.888], [5.002, 1.686, 6.223], [2.759, 5.348, 6.651], [5.724, 2.92, 5.477], [1.373, 0.575, 10.584], [4.941, 3.019, 10.14], [4.348, 3.64, 15.504], [5.59, 7.931, 11.618], [4.333, 10.186, 12.67], [7.448, 3.324, 8.998], [9.621, 6.558, 10.524], [1.737, 1.59, 8.07], [8.253, 2.502, 15.225], [8.158, 5.497, 5.862], [0.932, 2.723, 5.749], [3.029, 6.828, 6.069], [9.229, 5.241, 9.672], [7.219, 8.13, 11.541], [9.995, 9.21, 8.753], [10.054, 8.073, 9.996], [0.97, 4.114, 11.181], [6.322, 9.556, 6.267], [4.019, 7.942, 6.685], [8.679, 4.283, 8.54], [2.633, 4.278, 10.971], [8.212, 6.839, 11.308], [1.177, 5.092, 6.549], [6.14, 9.698, 7.885], [0.122, 8.522, 5.704], [5.559, 2.586, 15.192], [4.744, 5.787, 8.547], [5.435, 4.437, 5.932], [9.903, 0.354, 8.802], [4.251, 4.317, 10.88], [5.652, 0.36, 5.606], [0.051, 3.935, 6.327], [7.019, 4.136, 13.675], [9.838, 3.474, 7.722], [4.951, 5.585, 10.096], [8.956, 8.503, 7.74], [6.822, 1.443, 13.22], [6.968, 2.606, 14.279], [6.102, 2.405, 9.15], [4.578, 7.365, 8.121], [5.369, 8.294, 5.853], [9.338, 4.465, 5.373], [4.386, 9.018, 11.546], [8.583, 6.984, 5.462], [2.973, 9.179, 6.594], [0.504, 2.981, 10.008], [1.333, 9.26, 6.551], [5.412, 1.902, 7.768], [0.482, 5.824, 11.176], [9.041, 8.372, 6.119], [2.992, 2.778, 15.45], [1.845, 1.586, 6.45], [7.31, 9.085, 10.193], [5.596, 4.886, 7.494], [5.741, 5.149, 13.54], [6.169, 9.972, 9.461], [3.397, 1.702, 6.04], [7.758, 8.834, 12.874], [3.217, 5.222, 8.233], [0.969, 8.95, 8.108], [6.674, 5.241, 5.233], [6.551, 7.748, 22.341], [2.87, 8.439, 11.615], [0.008, 6.009, 22.714], [4.198, 9.635, 19.084], [8.249, 9.432, 17.213], [9.416, 2.351, 19.091], [2.449, 9.505, 22.761], [5.254, 9.497, 22.71], [2.768, 4.25, 20.937], [0.048, 4.261, 20.751], [4.348, 0.752, 17.113], [6.704, 9.319, 18.733], [2.45, 6.0, 22.755], [8.024, 0.751, 20.95], [6.55, 0.748, 22.337], [7.696, 9.502, 22.767], [0.03, 4.377, 18.623], [0.055, 0.752, 20.754], [8.573, 9.44, 15.16], [10.5, 2.512, 22.705], [2.774, 0.75, 20.946], [3.196, 9.686, 15.271], [5.305, 7.742, 20.752], [8.026, 7.755, 20.956], [3.115, 9.537, 17.308], [4.158, 2.441, 19.13], [9.694, 7.863, 17.015], [5.297, 4.247, 20.744], [2.444, 2.504, 22.756], [4.628, 5.002, 14.73], [5.703, 0.658, 18.629], [9.445, 9.569, 19.056], [2.963, 2.31, 17.474], [0.056, 7.766, 20.761], [4.877, 4.503, 12.327], [8.02, 4.256, 20.944], [3.888, 5.999, 21.228], [7.691, 2.502, 22.756], [9.138, 6.005, 21.24], [1.3, 4.254, 22.334], [7.675, 7.637, 14.69], [5.303, 0.744, 20.749], [1.246, 5.938, 18.084], [5.253, 5.993, 22.706], [5.58, 7.605, 18.458], [0.854, 0.338, 13.721], [0.21, 7.616, 18.641], [2.3, 9.564, 13.547], [5.249, 2.5, 22.703], [9.063, 6.361, 14.617], [4.033, 7.752, 17.211], [1.306, 7.755, 22.344], [1.301, 0.754, 22.339], [4.213, 5.967, 19.168], [3.89, 9.501, 21.233], [7.696, 5.998, 22.765], [9.134, 2.505, 21.231], [6.629, 5.85, 18.283], [0.006, 9.513, 22.725], [3.884, 2.501, 21.226], [6.672, 2.704, 18.441], [1.079, 8.07, 13.784], [6.944, 7.884, 16.607], [8.315, 2.339, 17.255], [9.224, 4.185, 17.18], [6.546, 4.249, 22.332], [0.309, 0.671, 18.622], [9.142, 9.505, 21.245], [2.775, 7.753, 20.949], [5.477, 4.335, 18.724], [1.35, 2.798, 18.5], [9.387, 6.048, 19.184], [4.251, 4.084, 17.089], [8.335, 6.025, 17.438], [0.497, 0.875, 15.515], [10.058, 9.35, 13.82], [7.084, 0.644, 17.092], [3.075, 6.153, 17.708], [0.741, 1.646, 12.4], [9.374, 4.619, 13.87], [1.587, 7.1, 12.232], [6.263, 6.627, 13.645], [4.564, 0.636, 15.158], [9.648, 0.746, 17.01], [2.268, 9.552, 10.006], [1.474, 9.203, 18.478], [0.073, 7.239, 15.24], [7.759, 10.482, 13.781], [5.541, 1.096, 12.002], [1.755, 0.729, 17.11]]}, "structure_after_r2SCAN": {"cell_angstrom": [10.5, 10.5, 28.0], "elements": "O Si O O O O O O Si Si O O O Si O O O Si O O Si O O O Si Si O Si Si Si Si O O O O O O Si Si O Si O Si O O O O O Si Si O O O Si O O O Si O O Si O Si O O Si Si O O O O O Hf O O O Hf O O O O O O O O O Hf O Hf O O O O O O O Hf O O O O O Hf O Hf O O O Hf O Hf Hf Hf O O O Hf O Hf Hf O O O Hf Hf O Hf O Hf O O Hf O O O Hf O Hf Hf Hf O Hf O O O Li Li Li O Li Li Li Li O Li O Li O Li Li Li O", "tags": "110000110001111101010001101100011000100010010101110001001001010101101000212111222211222212122122111221111212222212121111211221222122111112122111111111111111111111", "positions_angstrom": [[0.742, 3.42, 12.613], [0.78, 1.387, 9.413], [7.84, 9.416, 5.701], [8.157, 5.403, 7.49], [1.144, 0.239, 5.947], [3.814, 4.537, 5.688], [4.813, 9.536, 10.074], [6.608, 0.955, 9.856], [5.002, 1.686, 6.223], [2.759, 5.348, 6.651], [5.724, 2.92, 5.477], [1.398, 0.509, 10.584], [5.018, 2.98, 10.141], [4.857, 3.118, 15.6], [5.792, 7.646, 11.589], [4.803, 9.898, 12.696], [7.448, 3.324, 8.998], [9.774, 6.487, 10.519], [1.737, 1.59, 8.07], [8.564, 2.374, 15.456], [8.158, 5.497, 5.862], [0.932, 2.723, 5.749], [3.029, 6.828, 6.069], [9.319, 5.214, 9.643], [7.384, 8.011, 11.599], [9.995, 9.21, 8.753], [10.149, 8.018, 9.969], [1.142, 4.018, 11.203], [6.322, 9.556, 6.267], [4.019, 7.942, 6.685], [8.679, 4.283, 8.54], [2.79, 4.222, 11.01], [8.402, 6.762, 11.345], [1.177, 5.092, 6.549], [6.14, 9.698, 7.885], [0.122, 8.522, 5.704], [5.911, 2.02, 14.993], [4.744, 5.787, 8.547], [5.435, 4.437, 5.932], [9.903, 0.354, 8.802], [4.407, 4.277, 10.919], [5.652, 0.36, 5.606], [0.051, 3.935, 6.327], [7.261, 3.756, 13.626], [9.838, 3.474, 7.722], [5.007, 5.554, 10.08], [8.956, 8.503, 7.74], [7.627, 1.093, 13.298], [7.433, 2.278, 14.326], [6.137, 2.354, 9.15], [4.578, 7.365, 8.121], [5.369, 8.294, 5.853], [9.338, 4.465, 5.373], [4.64, 8.787, 11.526], [8.583, 6.984, 5.462], [2.973, 9.179, 6.594], [0.603, 2.951, 10.02], [1.333, 9.26, 6.551], [5.412, 1.902, 7.768], [0.609, 5.716, 11.184], [9.041, 8.372, 6.119], [3.461, 2.341, 15.807], [1.845, 1.586, 6.45], [7.434, 9.062, 10.282], [5.596, 4.886, 7.494], [6.024, 4.827, 13.617], [6.283, 9.899, 9.473], [3.397, 1.702, 6.04], [7.84, 8.624, 12.995], [3.217, 5.222, 8.233], [0.969, 8.95, 8.108], [6.674, 5.241, 5.233], [7.624, 7.134, 22.445], [3.11, 8.283, 11.706], [1.08, 5.396, 22.818], [5.23, 9.014, 19.174], [9.161, 8.832, 17.292], [10.391, 1.754, 19.171], [3.522, 8.892, 22.865], [6.327, 8.883, 22.814], [3.841, 3.636, 21.041], [1.122, 3.647, 20.855], [5.333, 0.182, 17.236], [7.726, 8.727, 18.843], [3.523, 5.386, 22.859], [9.097, 0.137, 21.054], [7.623, 0.135, 22.441], [8.769, 8.888, 22.871], [1.067, 3.779, 18.719], [1.128, 0.138, 20.858], [9.271, 8.931, 15.198], [11.573, 1.899, 22.809], [3.847, 0.137, 21.05], [4.068, 9.202, 15.392], [6.378, 7.128, 20.856], [9.1, 7.141, 21.06], [4.1, 8.92, 17.43], [5.253, 1.844, 19.269], [10.545, 7.228, 17.097], [6.37, 3.633, 20.848], [3.517, 1.891, 22.86], [4.945, 4.495, 14.811], [6.72, 0.077, 18.731], [10.454, 8.979, 19.114], [3.95, 1.706, 17.752], [1.13, 7.153, 20.865], [5.099, 4.465, 12.334], [9.094, 3.643, 21.048], [4.961, 5.386, 21.332], [8.764, 1.888, 22.86], [10.212, 5.391, 21.344], [2.373, 3.64, 22.438], [8.172, 7.253, 14.682], [6.376, 0.13, 20.853], [2.24, 5.342, 18.191], [6.326, 5.379, 22.81], [6.561, 7.017, 18.535], [1.728, 0.186, 13.959], [1.148, 7.002, 18.709], [2.985, 9.236, 13.772], [6.322, 1.886, 22.807], [9.553, 5.985, 14.508], [5.018, 7.152, 17.285], [2.379, 7.141, 22.448], [2.374, 0.14, 22.443], [5.243, 5.365, 19.249], [4.963, 8.887, 21.337], [8.769, 5.384, 22.869], [10.207, 1.892, 21.335], [7.639, 5.26, 18.312], [1.079, 8.899, 22.829], [4.957, 1.887, 21.33], [7.706, 2.131, 18.56], [1.646, 7.852, 14.062], [7.75, 7.387, 16.678], [9.262, 1.808, 17.291], [10.366, 3.541, 17.185], [7.619, 3.636, 22.436], [1.207, 0.126, 18.702], [10.216, 8.892, 21.349], [3.848, 7.139, 21.053], [6.496, 3.754, 18.805], [2.374, 2.182, 18.794], [10.387, 5.395, 19.274], [5.225, 3.418, 17.173], [9.363, 5.392, 17.458], [1.965, 1.005, 15.654], [10.946, 9.314, 14.56], [8.061, 0.076, 17.186], [4.048, 5.604, 17.818], [1.232, 1.394, 12.491], [9.965, 4.261, 13.858], [1.796, 6.938, 12.414], [6.575, 6.286, 13.836], [5.446, 0.071, 15.31], [10.625, 0.253, 17.01], [2.216, 9.39, 10.275], [2.485, 8.459, 18.496], [0.571, 6.818, 15.259], [8.476, 10.094, 13.889], [6.243, 0.616, 12.244], [2.755, 0.14, 17.366]]}, "run_times": ["melt and quench of 2 cells with the learned potential PET-MAD, 64 runs (162 atoms): 2,382 to 5,534 s each on 4 vCPUs (AMD EPYC, Intel Xeon).", "r²SCAN relaxation, 125 runs (162 atoms): 84 to 815 s each on 16 vCPUs (AMD EPYC, Intel Xeon).", "HSE06 single point, 4 runs (162 atoms): 413 to 590 s each on 16 vCPUs (AMD EPYC)."]}